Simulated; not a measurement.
{"formula": "C15H12N2O2", "space_group": "P-1", "property": "Bader charges", "method": {"name": "r²SCAN+rVV10, with Bader's analysis of the density", "program": "our DFT code", "known_error": "In our tests on over 100 crystals, our DFT code's and VASP's mean charges of an element differed by 0.01 e in the median, and by about 0.3 e at most, in perchlorates, where our DFT code's match a calculation with all the electrons."}, "notes": ["Sites are numbered by element in the order of the structure's list, and are given only where an element's atoms differ by 0.05 e or more.", "A Bader charge is not an oxidation state: in a salt it's usually smaller, and in an alloy it also counts how the atoms share the space.", "Our own script averages the atoms' charges, and gives any maximum of the density on a bond between two like atoms of a non-metal or metalloid to those atoms.", "The remaining notes are on the crystal's structure and ground state.", "In a crystal of molecules, the gap in r²SCAN+rVV10 was typically 35 to 45% narrower than by G₀W₀ in our tests."], "structure": {"cell": {"a": 5.261, "b": 10.009, "c": 11.976, "alpha": 69.18, "beta": 86.94, "gamma": 83.46}, "sites": [["C", "2i", 0.0025, 0.1457, 0.0272], ["C", "2i", 0.0454, 0.0795, 0.1489], ["C", "2i", 0.0375, 0.4283, 0.2179], ["C", "2i", 0.0672, 0.6984, 0.4172], ["C", "2i", 0.0909, 0.5925, 0.3555], ["C", "2i", 0.1082, 0.9669, 0.6386], ["C", "2i", 0.1203, 0.3789, 0.7178], ["C", "2i", 0.1519, 0.4601, 0.7873], ["C", "2i", 0.144, 0.9004, 0.771], ["C", "2i", 0.2284, 0.7716, 0.0108], ["C", "2i", 0.2495, 0.3999, 0.291], ["C", "2i", 0.2579, 0.0978, 0.5823], ["C", "2i", 0.2818, 0.2534, 0.7058], ["C", "2i", 0.2789, 0.4821, 0.3616], ["C", "2i", 0.4058, 0.7587, 0.9241], ["H", "2i", 0.0199, 0.3625, 0.1643], ["H", "2i", 0.0944, 0.0004, 0.3811], ["H", "2i", 0.148, 0.1325, 0.9632], ["H", "2i", 0.1748, 0.8872, 0.5975], ["H", "2i", 0.2234, 0.0143, 0.1817], ["H", "2i", 0.2454, 0.1368, 0.4851], ["H", "2i", 0.2719, 0.7203, 0.1047], ["H", "2i", 0.3174, 0.438, 0.8436], ["H", "2i", 0.3942, 0.3134, 0.291], ["H", "2i", 0.4442, 0.4584, 0.4184], ["H", "2i", 0.4588, 0.0709, 0.6072], ["H", "2i", 0.411, 0.305, 0.0503], ["O", "2i", 0.2102, 0.7121, 0.4879], ["O", "2i", 0.4778, 0.1919, 0.7571], ["N", "2i", 0.1616, 0.2152, 0.6219], ["N", "2i", 0.3672, 0.8212, 0.807]], "relaxed_in": "r²SCAN+rVV10", "starting_structure": "a measured one from the Crystallography Open Database"}, "values": {"mean_charges_e": {"C": 0.28, "H": 0.07, "O": -1.21, "N": -1.29}, "charges_of_unlike_sites_e": {"C1": -0.05, "C2": -0.05, "C3": -0.02, "C4": 1.48, "C5": -0.05, "C6": 0.02, "C7": -0.05, "C8": 0.0, "C9": 0.55, "C10": -0.04, "C11": -0.04, "C12": 0.37, "C13": 1.48, "C14": -0.02, "C15": 0.55, "H1": 0.07, "H2": 0.02, "H3": 0.07, "H4": 0.07, "H5": 0.11, "H6": 0.06, "H7": 0.08, "H8": 0.07, "H9": 0.12, "H10": 0.11, "H11": 0.07, "H12": 0.04}, "mean_basin_volumes_Å3": {"C": 9.7, "H": 6.4, "O": 18.2, "N": 13.7}}, "ground_state": {"method": "r²SCAN+rVV10", "program": "our DFT code", "energy_above_hull_meV_per_atom": 192, "magnetic_order": "none"}, "notes_on_the_results": {"notes": ["The basins leave out 2% of the cell, where the density is under 0.001 electrons per bohr³."]}, "run_times": {"this_property": ["Our DFT code, r²SCAN+rVV10 single point with Bader charges (62 atoms, 84 k-points): 59 s on 16 vCPUs (Intel Xeon)."]}}